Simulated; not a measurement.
{"formula": "SrTaIr2Al", "space_group": "I-4m2", "property": "optical response and colour of a metal", "method": {"name": "r²SCAN", "program": "dft", "known_error": "In our tests on 21 metals, its reflectance near 633 nm missed the measured one by 4 percentage points in the median, but by 19 to 28 in copper, TiN and AuAl₂, and in an earlier test by 38 in VN."}, "notes": ["The spectrum is that of independent particles, without local fields or spin–orbit coupling. The free electrons' damping isn't calculated, but taken as 0.1 eV. The transitions between bands are smeared by 0.1 eV, and their lifetimes, which would smooth peaks and dips, are left out.", "A reflectance is a flat surface's at normal incidence, and the colour is that of its mirror reflection in daylight. They and ε are means over polarisations. The film is free-standing and has that mean ε, and the sunlight is AM1.5G. The sphere is far smaller than the wavelength, and a value for a range is a mean over photon energy. The dip is the lowest clear local minimum from 390 to 750 nm, and its place is only rough.", "The lowest plasmon is taken as the first energy at which ε₁ rises through zero with an ε₂ under 2, or under 5 if that zero is sharp. The strongest peak of energy loss can lie far higher. Over 8 eV ε₁ often grazes zero, so the plasmon can be many eV wide, and another zero could have counted. Its energy hasn't been tested against measurement."], "values": {"unscreened_plasma_energy_of_free_electrons_eV": 3.32, "least_unscreened_plasma_energy_over_polarisations_eV": 3.22, "polarisation_of_plasmon_and_onset": "none, as they are those of the mean ε", "lowest_plasmon_eV": 15.03, "interband_onset_eV": null, "reflectance_percent": {"450 nm": 48, "550 nm": 47, "633 nm": 47, "650 nm": 45}, "permittivity_at_633_nm": {"ε1": 9.0, "ε2": 17}, "dip_in_reflectance": {"wavelength_nm": 510, "reflectance_percent": 41}, "interband_ε2": {"0.5 eV": 53, "0.75 eV": 39, "1 eV": 27, "1.25 eV": 23, "1.5 eV": 16, "2 eV": 19, "3 eV": 13, "5 eV": 8.5}, "colour_CIELAB": {"L*": 74, "a*": 4, "b*": 0, "C*": 4}, "sunlight_absorbed_by_an_opaque_piece_percent": 48, "daylight_through_a_10_nm_film_percent": 28, "width_of_hyperbolic_range_eV": 0.0, "absorption_of_a_small_sphere_in_water_um2_per_um3": {"400 to 700 nm": 14, "700 to 1350 nm": 7.2}, "mean_interband_ε2_from_800_to_2500_nm": 31}, "structure": {"cell": {"a": 4.231, "c": 11.214}, "sites": [["Sr", "2a", 0, 0, 0], ["Ta", "2c", 0, 0.5, 0.25], ["Ir", "4e", 0, 0, 0.3801], ["Al", "2d", 0, 0.5, 0.75]], "relaxed_in": "r²SCAN", "starting_structure": "a calculated one from the Alexandria database"}, "ground_state": {"method": "r²SCAN", "program": "dft", "energy_above_hull_meV_per_atom": 53, "magnetic_order": "none"}, "notes_on_the_results": {"notes": ["The free electrons' plasma energy is 3.32 eV (3.4 across c and 3.2 along c). The mean ε₁ first rises through zero at 1.55 eV, but with an ε₂ of 15 that is too damped to count as a plasmon. The lowest zero that is sharp, or has little loss, is the plasmon at 15.03 eV.", "Up to 8 eV, the mean ε₂ of the transitions between bands has local peaks of 20 at 2.1 eV and 19 at 2.7 eV. It is already over 1 at 0.3 eV, the lowest energy that is looked at, so no onset is given. A clear window, in which it stays under 1 just above the plasmon, is looked for only where the plasmon lies under 5 eV.", "At 633 nm, depending on the polarisation, it reflects 46% across c and 48% along c, a contrast of 3 points by the unrounded values.", "Between 0.5 and 5 eV, a small sphere of it in water absorbs with its most prominent peak at 2.32 eV, where its cross-section for each volume is 17 μm² per μm³ and ε is 0.23 + 11i for the polarisation that absorbs most. By 5 eV that cross-section has risen further, to 58. The sphere's plasmon needs ε₁ near −3.5 and a small ε₂.", "From 3.77 eV to 4.62 eV, ε₁ is negative for one polarisation and positive for another, and that is the widest of several such stretches. But to count as hyperbolic it has to be larger in size than ε₂ in both, and no such range is 0.05 eV wide. Within that stretch it comes nearest at 4.36 eV, where ε is 2.5 + 11i across c and −3.9 + 11i along c."]}, "run_times": {"this_property": ["r²SCAN single point with independent-particle optics (5 atoms, 576 k-points, 81 bands, k·p interpolation between the k-points): 88 s on 4 vCPUs (Intel Xeon)."]}}